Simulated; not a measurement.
{"formula": "Cu2ZnSnS4", "space_group": "Pmn2_1", "property": "refractive index and optical absorption", "method": {"name": "r²SCAN by independent particles, moved to HSE06's gap, without excitons, local fields, phonons or spin–orbit coupling", "program": "dft", "known_error": "In our tests on 54 crystals with direct gaps over 1.2 eV, it missed the refractive index measured below the gap by 3% on average, while Abbe numbers were about a quarter too high, and absorption near the edge was often only half the measured."}, "notes": ["The onsets share the error of HSE06's gap. In our tests on 80 compounds of Cu or Ag, HSE06 missed the measured gap by 0.35 eV on average, and was usually too narrow.", "The remaining notes are on the crystal's structure and ground state.", "A real form can lie above another if it is made at high pressure or temperature. DFT can also misrank two forms, as r²SCAN puts rutile above anatase, and hcp Co above bcc.", "r²SCAN puts Cu's and Ag's filled d levels too high, so such a compound's gap is typically 0.6 to 1.1 eV too narrow, and can close."], "caution": "Some of these results are doubtful; see the notes after them.", "structure": {"cell": {"a": 7.606, "b": 6.615, "c": 6.305}, "sites": [["Cu", "4b", 0.2508, 0.1682, 0], ["Zn", "2a", 0, 0.3341, 0.4952], ["Sn", "2a", 0, 0.6639, 0.9957], ["S", "2a", 0, 0.3177, 0.8669], ["S", "2a", 0, 0.6711, 0.383], ["S", "4b", 0.2432, 0.1554, 0.3626]], "relaxed_in": "r²SCAN", "starting_structure": "a calculated one from the Materials Project"}, "values": {"refractive_index_at_long_wavelengths": 2.74, "electronic_permittivity": 7.5, "refractive_index_at_589_nm": 2.9, "refractive_index_at_589_nm_by_polarisation": {"along a": 2.72, "along b": 2.97, "along c": 3.01}, "birefringence_at_long_wavelengths": 0.141, "birefringence_at_589_nm": 0.289, "abbe_number": null, "onset_of_direct_absorption_at_1_per_μm_eV": 1.29, "onset_above_band_gap_eV": 0.07, "onset_of_direct_absorption_at_10_per_μm_eV": 2.32, "direct_absorption_at_589_nm_per_μm": 8.0, "efficiency_of_an_ideal_solar_cell_0.5_μm_thick_by_direct_absorption_percent": 31.2}, "measured": ["Measured on ZnCu2SnS4 (I-4): electronic permittivity 7 (room-temperature ellipsometry).", "Measured on Cu2ZnSnS4 (I-4): electronic permittivity 6.95 (Sellmeier extrapolation to infinite wavelength, spectroscopic ellipsometry).", "Measured on Cu2ZnSnS4 (I-4): refractive index 2.694 (at 1549.8 nm, 300 K, spectroscopic ellipsometry).", "Measured on Cu2ZnSnS4 (I-4): refractive index 2.817 (at 590.4 nm, 300 K, spectroscopic ellipsometry).", "Measured on Cu2ZnSnS4 (I-4): refractive index 2.812 (at 619.9 nm, 300 K, spectroscopic ellipsometry).", "Measured on Cu2ZnSnS4 (I-4): refractive index 2.715 (at 400 nm, 300 K, spectroscopic ellipsometry)."], "ground_state": {"method": "r²SCAN", "program": "dft", "energy_above_hull_meV_per_atom": 10, "magnetic_order": "none"}, "notes_on_the_results": {"notes": ["Every transition is moved up by 0.83 eV, which makes the least direct gap 1.22 eV, as in HSE06. That is also its band gap.", "The transition across r²SCAN's least direct gap, at Γ, is weak: its Kane energy 2|p|²/m is 0.84 eV, as a mean over polarisations (2.5 along a, 0.00 along b and 0.00 along c). The first transition at that point whose mean Kane energy is 1 eV or more lies 0.14 eV higher.", "Some polarisation reaches 1 per μm at 1.23 eV, and at 1.38 eV all of them do, a spread of 0.15 eV. By axis, it is first reached at 1.23 eV along a, 1.35 eV along b and 1.38 eV along c.", "Up to 8 eV, the mean ε₂, smoothed, has peaks of 4.1 at 3.3 eV and 8.2 at 5.2 eV.", "Light of 589 nm lies above the direct gap, so the index there is the real part of a complex one, which we haven't tested and which can change fast with the wavelength. The mean index doesn't rise from 656 nm to 486, where it is 2.91 and 2.90, so it has no Abbe number.", "Sunlight (AM1.5G) offers 38.8 mA/cm² above the band gap of 1.22 eV, of which a film 500 nm thick on a mirror, with no reflection at its front, absorbs 36.5. With only the radiative loss of a perfect absorber with that gap, a film's efficiency would be 31.2%. That is as uncertain as the absorption near the edge.", "The shift exceeds the gap that it corrects, so the strength of the absorption near the edge is uncertain.", "The remaining notes are on the crystal's structure and ground state.", "Another structure of this formula, a measured one (COD 4328658) in space group I-4, lies 8 meV per atom below the crystal."]}, "run_times": {"this_property": ["HSE06 single point (16 atoms, 54 k-points): 2.3 min on 16 vCPUs (AMD EPYC).", "r²SCAN single point with independent-particle optics, 2 runs (16 atoms, 96 k-points): 40 s (1 k-point for the optics, 20 empty bands) and 10 min (62 empty bands) on 4 vCPUs (AMD EPYC).", "Together these used 79 vCPU-minutes."]}}